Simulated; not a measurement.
{"formula": "KCaMoF6", "space_group": "P-31c", "property": "magnetic ordering temperature, exchange couplings and magnons", "method": {"name": "r²SCAN+U (U = 2.7 eV on Mo) fit to collinear orders' energies, with a classical Monte Carlo", "program": "The DFT code and UppASD 6.0.2", "known_error": "On oxides and fluorides with a U it was mostly too low, and came within a quarter of the measured ordering temperature for 7 of 9 in our first test but only 1 of 11 in a second, where it gave 0.1 to 2 times the measured one, and it was far too high for a ferromagnetic iodide."}, "notes": ["These values belong to the calculated collinear order, which may well not be the real one, and another order would have others.", "The couplings are from the energies of collinear orders, with the relaxed crystal held. 10 runs were made, in cells of up to 36 atoms. The k-meshes have 16 to 48 points.", "The Curie–Weiss temperature is much rougher than an ordering temperature, and can have the wrong sign where couplings compete.", "A coupling's neighbours are the number of such pairs that an atom of its first site has, on average.", "With the same couplings, quantum spins S would have mean-field and Curie–Weiss temperatures (S + 1)/S times as large as these classical ones.", "With a U the couplings and magnons may still be too strong. Classical spins order too low, which can hide that in the temperature.", "The remaining notes are on the crystal's structure and ground state.", "The gap in r²SCAN+U may be too narrow, but a U on Mo or W can also open a gap in a crystal that is really a metal.", "r²SCAN+U can choose the wrong magnetic order, or give one to a crystal that really has none."], "caution": "The crystal's structure or ground state is in some doubt; see the notes after the results.", "values": {"curie_temperature_K": 0.46, "mean_field_temperature_K": 0.58, "curie_weiss_temperature_K": 0.58, "model_keeps_the_order": true, "magnon_bandwidth_meV": 0.13, "spin_wave_stiffness_meV_Å2": 0.62, "exchange_stiffness_pJ_per_m": 0.0, "mean_spins_with_what_they_induce_μB": {"Mo": 3.0}, "chief_couplings": [{"pair": "Mo–Mo", "distance_Å": 5.87, "neighbours": 6, "J_meV": 0.02}, {"pair": "Mo–Mo", "distance_Å": 6.3, "neighbours": 6, "J_meV": 0.01}, {"pair": "Mo–Mo", "distance_Å": 8.61, "neighbours": 6, "J_meV": 0.0}]}, "structure": {"cell": {"a": 5.871, "c": 10.627}, "sites": [["K", "2b", 0, 0, 0], ["Ca", "2c", "1/3", "2/3", 0.25], ["Mo", "2d", "2/3", "1/3", 0.25], ["F", "12i", 0.0243, 0.377, 0.6471]], "relaxed_in": "r²SCAN+U (U = 2.7 eV on Mo)", "starting_structure": "a calculated one from the Alexandria database"}, "ground_state": {"method": "r²SCAN+U", "program": "dft", "energy_above_hull_meV_per_atom": 43, "magnetic_order": "ferromagnetic", "kind_of_order_is_decided_in_this_method": false}, "notes_on_the_results": {"notes": ["They are fitted to E = −Σ J e·e over pairs of unit vectors, so a positive J favours parallel spins. There are 3 couplings, out to 8.6 Å, which take in those of longer bonds. The fit misses the energies by 0.00 meV per spin, where those energies span 0.10 meV per spin.", "All of one atom's couplings add up to: Mo +0.15 meV.", "In the model this order is stable against every small turn, so no spiral, canting or other order lies lower.", "The magnons are from linear spin-wave theory without anisotropy. Their stiffness is the geometric mean of three principal values that run from 0.46 to 0.72 meV Å².", "The remaining notes are on the crystal's structure and ground state.", "The magnetic order is undecided, since the lowest states are too close to rank with confidence.", "The gap depends on the order: in r²SCAN+U and on the same k-points, another state, with opposed spins and no net moment, has a gap that is 0.12 eV wider."]}, "run_times": {"this_property": ["r²SCAN+U single point, 2 runs (18 atoms, 48 k-points, spin-polarised): 24 to 37 s each on 4 vCPUs (Intel Xeon).", "r²SCAN+U single point, 8 runs (36 atoms, spin-polarised): from 6 s (32 k-points) to 36 s (16 k-points) on 16 vCPUs, summing to 2.2 min.", "UppASD, classical Heisenberg Monte Carlo temperature scan with the model's ground state and spin waves (2 spins and 18 couplings per cell, supercells of some thousands of spins): 19 s on 16 vCPUs (AMD EPYC).", "Together these used 45 vCPU-minutes."]}}